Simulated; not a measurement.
{"formula": "SrCa4Sn15", "space_group": "P4/mmm", "property": "orbital make-up of the electronic states", "method": {"name": "r²SCAN, with Löwdin's projections of the states", "program": "our DFT code", "known_error": "In our tests on 61 crystals, our DFT code and VASP agreed within 0.05 eV on a centre and 1 point on a share nine times in ten, but another choice of orbitals often changes a share by 10 to 60% of itself, and typically moves a centre by 0.1 eV, or by 0.3 for an early metal's d and 0.7 for a metal's p."}, "notes": ["Our DFT code projects the states on free atoms' orbitals, made orthogonal by Löwdin's method, and our own script averages over energy, so counts and shares are approximate.", "A shell's centre is the mean energy of the middle 80% of its filled states, over all its element's atoms, and its marks are the means around their 10% and 90% points. Its count includes its share of the bonds, so a formally empty shell has one too.", "Energies are from the Fermi level, and states are counted down to −17 eV. A shell may have gaps between its marks, so its centre is a mean and needn't be a level. Weight in a distant band can pull a mark far out, and the centre too.", "Densities of states are of both spins, and are converged to about 5%, except beside narrow peaks and in dips. Those at the Fermi level are averaged over about 0.1 eV, so beside a steep edge they take in its tail.", "The rest of the states lies in shells that aren't named, such as most elements' outer s, or in no orbital, as between the atoms. Most metals' empty p shells aren't projected on, so their neighbours' counts and shares take in part of that weight.", "The empty d shells of Sr and Ca are projected on for the shares, and not for the counts.", "The d shells of Sr and Ca are wide enough to take in part of the neighbours' states, so their weight at the Fermi level can be too high.", "These states are calculated without spin–orbit coupling, which would split Sn 5p.", "The remaining notes are on the crystal's structure and ground state.", "r²SCAN puts grey tin, the reference for Sn, about 0.1 eV per atom too far below white tin, the metal (against the real difference in Mehl et al., arXiv:2010.07168). So a metal's formation energy can be about 0.1 eV too high for each Sn atom, as our fit to measured intermetallics also finds, with a wide scatter. That changes its energy above the hull only where elemental Sn is a competing phase."], "values": {"filled_shells": {"Sn 5s": {"electrons_per_atom": 1.7, "centre_eV": -6.88, "lower_mark_eV": -9.6, "upper_mark_eV": -2.2}, "Sn 5p": {"electrons_per_atom": 2.7, "centre_eV": -2.8, "lower_mark_eV": -7.5, "upper_mark_eV": -0.6}}, "states_at_the_fermi_level_per_eV_per_atom": 0.23, "mean_states_per_eV_per_atom_in_ranges_from_the_fermi_level": {"−1.5 to 0 eV": 0.47, "−0.3 to 0 eV": 0.31, "0 to 0.3 eV": 0.34, "0 to 1.5 eV": 0.48}, "shares_at_the_fermi_level_percent": {"Sn 5p": 68, "Ca 3d": 15, "Sn 5s": 9, "Sr 4d": 4, "the rest": 4}, "states_at_the_fermi_level_per_eV_per_atom_of_its_element": {"Sr 4d": 0.19, "Ca 3d": 0.18, "Sn 5s": 0.027, "Sn 5p": 0.21}}, "structure": {"cell": {"a": 4.76, "c": 23.787}, "sites": [["Sr", "1a", 0, 0, 0], ["Ca", "2g", 0, 0, 0.2025], ["Ca", "2g", 0, 0, 0.4008], ["Sn", "1c", 0.5, 0.5, 0], ["Sn", "2e", 0, 0.5, 0.5], ["Sn", "2h", 0.5, 0.5, 0.2026], ["Sn", "2h", 0.5, 0.5, 0.401], ["Sn", "4i", 0, 0.5, 0.1037], ["Sn", "4i", 0, 0.5, 0.3018]], "relaxed_in": "r²SCAN", "starting_structure": "a calculated one from the Alexandria database"}, "ground_state": {"method": "r²SCAN", "program": "our DFT code", "energy_above_hull_meV_per_atom": 60, "magnetic_order": "none"}, "notes_on_the_results": {"notes": ["Within 1.5 eV of the Fermi level the density of states, per eV and atom and averaged over about 0.1 eV, is highest (0.58) at +0.50 eV. Within 1.5 eV of the Fermi level it is lowest (0.23) at the Fermi level."]}, "run_times": {"this_property": ["Our DFT code, r²SCAN single point with density of states, 2 runs (20 atoms, 192 k-points, 588-point k-mesh for the density of states): 40 to 48 s each on 16 vCPUs (AMD EPYC).", "Of these, the runs added for the analysis of the shells (methods run: r²SCAN) used 13 vCPU-minutes.", "Of these, the runs added for the analysis of the Fermi level (methods run: r²SCAN) used 11 vCPU-minutes.", "A calculation may also rest on runs that weren't added for it."]}}